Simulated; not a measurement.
{"formula": "ScPtSn", "space_group": "P-62m", "property": "thermal expansion", "method": {"name": "harmonic phonons by finite displacements in r²SCAN", "program": "Our DFT code for the forces and phonopy 4.13 for the interpolation, with our own scripts for the force constants and sums", "known_error": "In our tests of r²SCAN, 11 of 136 crystals with a measured structure had an imaginary mode, and in 7 crystals whose lowest mode was at 20i to 73i cm⁻¹, VASP's lay within 9 cm⁻¹ of it."}, "notes": ["The electrons are smeared by 0.15 eV, which weakens any anomaly that comes from the Fermi surface.", "In a metal an imaginary mode can depend on the functional: in our test on a compound without moments, one of about 70i cm⁻¹ in r²SCAN was a real 75 in PBEsol.", "The k-points can move a metal's low modes far: in our tests a denser mesh raised one by half in one metal, and made a large imaginary one real in another.", "The values leave out spin–orbit coupling.", "The remaining notes are on the crystal's structure and ground state.", "A real form can lie above another if it is made at high pressure or temperature. DFT can also misrank two forms, as r²SCAN puts rutile above anatase, and hcp Co above bcc."], "caution": "Some of these results are doubtful; see the notes after them.", "values": {"mean_linear_expansion_at_300_K_1e-6_per_K": null}, "structure": {"cell": {"a": 7.383, "c": 3.723}, "sites": [["Sc", "3f", 0.3954, 0, 0], ["Pt", "1a", 0, 0, 0], ["Pt", "2d", "1/3", "2/3", 0.5], ["Sn", "3g", 0.7296, 0, 0.5]], "relaxed_in": "r²SCAN", "starting_structure": "a calculated one from the Materials Project"}, "ground_state": {"method": "r²SCAN", "program": "our DFT code", "energy_above_hull_meV_per_atom": 36, "magnetic_order": "none"}, "notes_on_the_results": {"notes": ["No expansion was calculated, since the quasi-harmonic approximation needs every phonon to be real.", "The imaginary modes weren't calculated again with more k-points, although too few can make one where the bands are steep.", "There are imaginary modes at 2 of the 4 wavevectors that were calculated. The lowest calculated mode is 47i cm⁻¹ at A. It has 92% of its kinetic energy on Pt, and moves the atoms mostly along c. Pt moves furthest. So the crystal, as calculated, would distort at 0 K, unless zero-point motion prevents it. Heat can make such a structure stable, which harmonic phonons can't show.", "The remaining notes are on the crystal's structure and ground state.", "The crystal lies 36 meV per atom above another structure of this formula, one from OQMD in space group F-43m."]}, "run_times": {"this_property": ["Our DFT code, r²SCAN single point (9 atoms, 432 k-points): 36 s on 4 vCPUs (Intel Xeon).", "Our DFT code, r²SCAN single point, 29 runs: from 18 s (9 atoms, 432 k-points) to 1.7 min (18 atoms, 216 k-points) on 16 vCPUs, summing to 30 min.", "phonopy, phonon spectrum and thermal properties from given force constants (9 atoms): 2 s on 4 vCPUs (AMD EPYC).", "phonopy, phonon density of states from given force constants (9 atoms): 2 s on 4 vCPUs (AMD EPYC).", "Together these used 8.1 vCPU-hours."]}}